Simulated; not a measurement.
{"formula": "Ba2ScO3F", "space_group": "P4/nmm", "property": "elastic stiffness", "method": {"name": "r²SCAN, from the stresses under strains of about 1% with the atoms relaxed, at 0 K", "program": "dft", "known_error": "In our tests of r²SCAN on semiconductors and insulators without moments, the bulk modulus was typically 6% from the measured one (167 crystals), and the shear modulus 4%, mostly too high (57)."}, "notes": ["The constants are the independent ones, in Voigt's notation, with x along a and y in the plane of a and b.", "The first three moduli are a polycrystal's, as Hill's means of Reuss's and Voigt's bounds, and they give the sound speeds and the Debye temperature. The hydrostatic bulk modulus is a single crystal's, in the limit of zero pressure. The minimum conductivity is Cahill's estimate of what vibrations alone would carry in the same solid fully disordered, at high temperature, and isn't the crystal's.", "An elastically stable crystal can still have unstable vibrations.", "The remaining notes are on the crystal's structure and ground state.", "The gap in r²SCAN is typically 20 to 30% too narrow, by our tests."], "values": {"bulk_modulus_GPa": 91.9, "shear_modulus_GPa": 43.1, "young_modulus_GPa": 112, "poisson_ratio": 0.3, "elastically_stable": true, "elastic_constants_GPa": {"C11": 163, "C12": 66.1, "C13": 59.8, "C33": 134, "C44": 32.6, "C66": 66.7}, "density_g_per_cm3": 5.48, "hydrostatic_bulk_modulus_GPa": 91.4, "bulk_modulus_bounds_GPa": [91.4, 92.5], "shear_modulus_bounds_GPa": [41.5, 44.7], "universal_anisotropy_index": 0.4, "bulk_over_shear_modulus": 2.13, "young_moduli_along_x_y_z_GPa": [125, 125, 103], "linear_compressibilities_along_x_y_z_per_TPa": [3.15, 3.15, 4.65], "longitudinal_sound_speed_km_per_s": 5.22, "transverse_sound_speed_km_per_s": 2.8, "mean_sound_speed_km_per_s": 3.13, "debye_temperature_K": 364, "minimum_lattice_thermal_conductivity_W_per_m_K": 0.92}, "structure": {"origin_choice": 2, "cell": {"a": 4.137, "c": 13.693}, "sites": [["Ba", "2c", 0.25, 0.25, 0.1037], ["Ba", "2c", 0.25, 0.25, 0.3792], ["Sc", "2c", 0.25, 0.25, 0.7648], ["O", "2c", 0.25, 0.25, 0.9106], ["O", "4f", 0.75, 0.25, 0.2568], ["F", "2c", 0.25, 0.25, 0.5791]], "relaxed_in": "r²SCAN", "starting_structure": "a calculated one from the Open Quantum Materials Database"}, "ground_state": {"method": "r²SCAN", "program": "dft", "energy_above_hull_meV_per_atom": 0, "magnetic_order": "none"}, "run_times": {"this_property": ["r²SCAN relaxation in a fixed cell for the elastic constants, 4 runs (14 atoms, 100 k-points, 6 steps): 10 to 20 s each on 16 vCPUs (AMD EPYC), summing to 59 s.", "r²SCAN relaxation in a fixed cell for the elastic constants (14 atoms, 100 k-points, 2 steps): 13 s on 4 vCPUs (AMD EPYC).", "Together these used 17 vCPU-minutes."]}}